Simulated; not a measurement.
{"formula": "V5Ge3", "space_group": "I4/mcm", "property": "relaxed structure and ground state", "method": {"name": "PBE+D3", "program": "dft", "in_general": "The crystal is relaxed with density functional theory in a plane-wave PAW code, using PBE+D3, with spin. That is PBE, a GGA functional, with the D3(BJ) correction for dispersion forces. DFT starts from a learned potential's guess (PET-MAD or PET-OMat) where that lies near the starting structure, and from the starting structure too where the guess goes far. A few collinear magnetic orders are tried wherever a moment survives, and the relaxation keeps the starting symmetry unless such an order lowers it. All this is at 0 K, for perfectly ordered crystals, without zero-point energy, spin–orbit coupling or a Hubbard U."}, "structure": {"cell": {"a": 9.459, "c": 4.769}, "sites": [["V", "4b", 0, 0.5, 0.25], ["V", "16k", 0.0754, 0.2286, 0], ["Ge", "4a", 0, 0, 0.25], ["Ge", "8h", 0.1663, 0.6663, 0]], "relaxed_in": "PBE+D3", "starting_structure": "a calculated one from the Materials Project", "before_relaxation": {"space_group": "I4/mcm", "cell": {"a": 9.576, "c": 4.853}, "sites": [["V", "4b", 0, 0.5, 0.25], ["V", "16k", 0.0749, 0.2286, 0], ["Ge", "4a", 0, 0, 0.25], ["Ge", "8h", 0.1664, 0.6664, 0]]}}, "values": {"volume_Å3_per_atom": 13.33, "density_g_per_cm3": 7.36, "formation_energy_eV_per_atom": -0.427, "band_gap_eV": 0.0, "magnetic_order": "none"}, "notes_on_the_results": {"notes": ["Relaxed V₅Ge₃: space group I4/mcm, 16 atoms in the primitive cell, 13.33 Å³ per atom, 7.36 g/cm³", "Neighbours: V1 has 10 V (2 at 2.38 and 8 at 2.92 Å) and 4 Ge at 2.52 Å. V2 has 6 Ge at 2.49 to 2.72 Å and 9 V at 2.62 to 3.22 Å. Ge1 has 2 Ge at 2.38 Å and 8 V at 2.57 Å. Ge2 has 10 V at 2.49 to 2.72 Å.", "Formation energy: −0.427 eV per atom, from bcc V (space group Im-3m) and Ge (space group Fd-3m).", "Magnetism: no moments. No lower state came from starting with parallel or opposed spins.", "Band gap (PBE+D3): none, so it is a metal. The density of states at the Fermi level, averaged over about 0.1 eV, is 0.59 per eV per atom."]}, "run_times": {"this_calculation": ["PBE+D3 single point, 16 runs: from 7 s (16 atoms, 45 k-points, spin-polarised) to 66 s (32 atoms, 80 k-points, spin-polarised, light settings) on 4 vCPUs (AMD EPYC), summing to 6.1 min.", "PBE+D3 relaxation (16 atoms, 160 k-points, 6 steps): 15 s on 4 vCPUs (AMD EPYC).", "PBE+D3 single point with band energies (16 atoms, 256 k-points, bands at 129 k-points): 14 s on 16 vCPUs (AMD EPYC).", "s-dftd3, D3 dispersion energies at several volumes (16 atoms): 1 s on 4 vCPUs (Intel Xeon).", "Together these used 29 vCPU-minutes."]}}